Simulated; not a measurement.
{"title": "On HfF₄(100), WCl₆ hands one Cl to one Hf atom, and leaves with one of the surface's halogen atoms", "sort": "barrier of a ligand exchange", "process": "A model of a step in thermal atomic layer etching. Materials and reagents are varied systematically, so this pair needn't be a known or workable etch.", "equation": "F* + WCl₆ → Cl* + WFCl₅", "notation": "A star marks what is bound to the surface. Each gas is the one written molecule, though some would condense or form dimers, as those of Al and Ga do strongly.", "surface": "HfF₄(100). The reacting atom is one of the top Hf atoms, chosen for its low coordination. It starts with 6 F as neighbours, of which 1 F is terminal. Only paths that hand the ligand to that atom were searched.", "series": [{"series": "On fluorides and fluorinated surfaces, WCl₆ hands one Cl to a metal atom, and leaves with one of the surface's halogen atoms", "what_changes": "the surface", "here": "HfF₄(100)"}, {"series": "On HfF₄(100), a reagent hands one Cl to one Hf atom, and leaves with one of the surface's halogen atoms", "what_changes": "the reagent", "here": "WCl₆"}], "method": {"slab": "The slab was cut from the crystal, at r²SCAN+rVV10's lattice, as a stoichiometric and nonpolar one whose ending the learned potential PET-MAD chose. Both its sides were relaxed in r²SCAN+rVV10 before its lowest atoms were held. For this record DFT relaxed all but the 54 held atoms of the slab's 160 (Hf₃₂F₁₂₈), in a periodic cell of 12.51 by 12.51 Å at 104° (1.52 nm²) that is 32.5 Å high.", "dft": "Plane-wave PAW DFT, with a cutoff of 570 eV (around which the plane waves fade out), the Γ point alone, Gaussian smearing of 0.02 eV and a dipole correction. Each gas is one molecule in a box, at the same cutoff. Structures were converged on r²SCAN+rVV10's own forces, to 0.03 eV/Å unless a doubt says otherwise, by our optimiser, in which a learned potential only chooses the next point. Each energy is then a single point with a search for lower electronic states, magnetic ones included. The values in HSE06-D3(BJ), rev-vdW-DF2, RPBE and ωB97M-V are such single points on r²SCAN+rVV10's structures, and not those methods' own minima or saddles. RPBE has no dispersion term, so can put a state that dispersion binds, as it does a large adsorbed molecule, far too high. The values on a finer k-mesh are single points on the same structures.", "search": "Paths were searched with the potential PET-MAD (PET-MAD-S 1.6, learned from r²SCAN without spin), with D3(BJ) added. From 90 choices of reacting atoms it relaxed 273 poses with the bonds half made, tried to climb from 41 of them to saddles, and drove the bonds from 20 other starts, and found 34 paths, repeats included. The choices were of these sorts: W goes to a terminal F of the same Hf atom; W goes to a terminal F that isn't bonded to that Hf atom; W goes to a bridging F of the same Hf atom; W goes to a bridging F that isn't bonded to that Hf atom. 6 of the lowest paths were then tried in DFT. The record gives one that runs downhill from the gas if there is one, and otherwise the lowest, preferring those without side reactions. Each saddle has a negative curvature in DFT, and was followed down on both sides. A lower path, or another reaction altogether, may exist. Any barrier between the gas and the path's start wasn't searched for in DFT. Where a path's products lie above its saddle, it was ranked mostly by their energy in the potential. The potential also searched for deeper bound states, from about 30 starts in which the ligand had already passed.", "zero_point_terms": "They are harmonic, from the vibrations of 14 atoms at and around the reacting bonds, with all the others held.", "warnings": "The optimiser's points go through the program's interface for dynamics, which can warn of a trajectory's energy whenever the search jumps to an unrelated structure. A real change of electronic state at a given structure shows against its single point, and is then listed as a doubt."}, "known_errors": ["This sort missed our check against the temperatures at which chlorosilanes begin to exchange Cl for F on fluoride powders, which tests only an order. Over 14 cases, the path's highest point over the free reagent in r²SCAN+rVV10 put 16 of 22 like pairs (73%) in the measured order, where the mark was 75% and chance gives 50%. No other reagent or sort of surface was tested. Si(CH₃)₄, which doesn't react, lay above SiCl₄ on 5 of the 5 fluorides that have both values, where the mark was 5 of 6. No single step's measured barrier was found.", "A search with twice the effort and another seed led DFT to a highest saddle or a product over 0.1 eV lower in 8 of 28 repeated cases (by up to 1.19 eV), and to another sort of outcome in 3. On bare oxides alone, it found a lower one in 4 of 7. A finer k-mesh changed 14 cases' energies by 0.003 eV on average (0.4% of their mean size), and by at most 0.01.", "Molecules and crystals passed our check of the changes between like cases, against measured or tabulated enthalpies, which include the vibrations that these energies lack. r²SCAN+rVV10's mean errors, with their shares of the enthalpies' mean size, were 0.17 eV (5%) for 19 sublimations of halides, 0.10 eV (9%) for 13 gaseous dimers and adducts, 0.31 eV (33%) for 9 gas reactions that each exchange two to four F for Cl (half of it from InF₃ alone) and 0.33 eV (35%) for 4 reactions that form gaseous acetylacetonates. In the first two groups its values mostly lie above the enthalpies. On r²SCAN+rVV10's structures the four shares were 4, 8, 50 and 52% in HSE06-D3(BJ); 11, 10, 39 and 46% in rev-vdW-DF2; 43, 42, 41 and 53% in RPBE; 4, 5, 35 and 24% in ωB97M-V.", "Energies are electronic ones, extrapolated to no smearing, with no zero-point, thermal or entropy terms and no spin–orbit coupling. They hold for this slab and coverage, and the slab's size wasn't varied for this case."], "reacting_bonds": {"site_and_mechanism": "W goes to a terminal F of the same Hf atom", "bonds_to_form": ["Cl164–Hf30", "W161–F148"], "bonds_to_break": ["W161–Cl164"], "bonds_free_to_break_or_stay": ["F148–Hf30"]}, "outcome": "One saddle was found on the path. This path's largest rise is from the path's start to the products apart. Off this path, a larger rise is the leaving molecule's desorption (with any later settling of the surface), after the exchange, from the most strongly bound state that a separate search found.", "values": [{"quantity": "barrier", "definition": "The energy of the saddle less that of the path's start.", "eV": {"r²SCAN+rVV10": 0.81, "HSE06-D3(BJ)": 0.83, "rev-vdW-DF2": 0.81, "RPBE": 0.82, "ωB97M-V": 0.71, "r²SCAN+rVV10 on a finer k-mesh": 0.81}, "agreement": "The slab's 4 methods with dispersion span 0.12 eV, or 15% of r²SCAN+rVV10's value.", "zero_point_term_to_add_eV": {"r²SCAN+rVV10": 0.0}}, {"quantity": "saddle's energy from the gas", "definition": "The energy of the saddle less that of the reactants apart. It's negative where the saddle lies below the gas's level.", "eV": {"r²SCAN+rVV10": -0.1, "HSE06-D3(BJ)": -0.1, "rev-vdW-DF2": 0.17, "RPBE": 1.39, "ωB97M-V": -0.27, "r²SCAN+rVV10 on a finer k-mesh": -0.1}, "agreement": "The slab's 4 methods with dispersion disagree on the sign, and span 0.44 eV. RPBE, without dispersion, has the opposite sign to r²SCAN+rVV10.", "zero_point_term_to_add_eV": {"r²SCAN+rVV10": 0.03}}, {"quantity": "reverse barrier", "definition": "The energy of the saddle less that of the path's end.", "eV": {"r²SCAN+rVV10": 0.79, "HSE06-D3(BJ)": 0.76, "rev-vdW-DF2": 0.74, "RPBE": 0.76, "ωB97M-V": 0.74, "r²SCAN+rVV10 on a finer k-mesh": 0.79}, "agreement": "The slab's 4 methods with dispersion span 0.05 eV, or 6% of r²SCAN+rVV10's value.", "zero_point_term_to_add_eV": {"r²SCAN+rVV10": 0.0}}, {"quantity": "largest rise", "definition": "Each method's own largest rise from one state to a later one, between the reactants and the products, among the path's states that it calculated. In r²SCAN+rVV10 it's from the path's start to the products apart.", "eV": {"r²SCAN+rVV10": 0.88, "HSE06-D3(BJ)": 0.95, "rev-vdW-DF2": 0.81, "RPBE": 1.39, "ωB97M-V": 0.94, "r²SCAN+rVV10 on a finer k-mesh": 0.88}, "agreement": "The slab's 4 methods with dispersion span 0.14 eV, or 16% of r²SCAN+rVV10's value.", "zero_point_term_to_add_eV": {"r²SCAN+rVV10": -0.03}}, {"quantity": "adsorption energy", "definition": "The energy of the path's start less that of the reactants apart. It's negative where the gas binds, before it reacts. Only places near the reacting sites were searched.", "eV": {"r²SCAN+rVV10": -0.9, "HSE06-D3(BJ)": -0.93, "rev-vdW-DF2": -0.63, "RPBE": 0.57, "ωB97M-V": -0.98, "r²SCAN+rVV10 on a finer k-mesh": -0.91}, "agreement": "The slab's 4 methods with dispersion agree on the sign, and span 0.35 eV, or 39% of r²SCAN+rVV10's value. RPBE, without dispersion, has the opposite sign to r²SCAN+rVV10.", "zero_point_term_to_add_eV": {"r²SCAN+rVV10": 0.03}}, {"quantity": "reaction energy", "definition": "The energy of the products apart less that of the reactants apart. It's negative where the step releases energy. The surface after was relaxed from this path's end, and may not be in its lowest form.", "eV": {"r²SCAN+rVV10": -0.02, "HSE06-D3(BJ)": 0.02, "rev-vdW-DF2": 0.05, "RPBE": 0.1, "ωB97M-V": -0.06, "r²SCAN+rVV10 on a finer k-mesh": -0.02}, "agreement": "The slab's 4 methods with dispersion disagree on the sign, and span 0.11 eV.", "zero_point_term_to_add_eV": {"r²SCAN+rVV10": 0.0}}, {"quantity": "reaction energy before anything leaves", "definition": "The energy of the path's end less that of the reactants apart.", "eV": {"r²SCAN+rVV10": -0.89, "HSE06-D3(BJ)": -0.86, "rev-vdW-DF2": -0.56, "RPBE": 0.63, "ωB97M-V": -1.0, "r²SCAN+rVV10 on a finer k-mesh": -0.89}, "agreement": "The slab's 4 methods with dispersion agree on the sign, and span 0.44 eV, or 49% of r²SCAN+rVV10's value. RPBE, without dispersion, has the opposite sign to r²SCAN+rVV10.", "zero_point_term_to_add_eV": {"r²SCAN+rVV10": 0.03}}, {"quantity": "desorption energy of what leaves", "definition": "The energy of the products apart less that of the path's end. It includes the surface's relaxation afterwards, and no barrier to it was searched for.", "eV": {"r²SCAN+rVV10": 0.86, "HSE06-D3(BJ)": 0.89, "rev-vdW-DF2": 0.61, "RPBE": -0.53, "ωB97M-V": 0.94, "r²SCAN+rVV10 on a finer k-mesh": 0.86}, "agreement": "The slab's 4 methods with dispersion agree on the sign, and span 0.33 eV, or 38% of r²SCAN+rVV10's value. RPBE, without dispersion, has the opposite sign to r²SCAN+rVV10.", "zero_point_term_to_add_eV": {"r²SCAN+rVV10": -0.03}}, {"quantity": "energy of the deepest bound state that a separate search found", "definition": "From the reactants apart. The potential proposed it, and DFT relaxed it. The way into it wasn't calculated. In it the exchange is done, and the molecule that is to leave is still adsorbed. It has the bonds Hf30–F148 2.15, Hf30–Cl164 2.34, F148–W161 2.04, W161–Cl162 2.27, W161–Cl163 2.25, W161–Cl165 2.27, W161–Cl166 2.26 and W161–Cl167 2.23 Å.", "eV": {"r²SCAN+rVV10": -1.04, "HSE06-D3(BJ)": -1.02, "rev-vdW-DF2": -0.7, "RPBE": 0.52, "ωB97M-V": -1.1, "r²SCAN+rVV10 on a finer k-mesh": -1.04}, "agreement": "The slab's 4 methods with dispersion agree on the sign, and span 0.40 eV, or 38% of r²SCAN+rVV10's value. RPBE, without dispersion, has the opposite sign to r²SCAN+rVV10."}, {"quantity": "rise from that state", "definition": "The energy of the leaving gas and the surface after the step, less that state's. It is the leaving molecule's desorption (with any later settling of the surface), after the exchange, from the most strongly bound state that a separate search found. It matters only if the molecule reaches that state. The other values count from the path's own states.", "eV": {"r²SCAN+rVV10": 1.02, "HSE06-D3(BJ)": 1.04, "rev-vdW-DF2": 0.75, "RPBE": -0.42, "ωB97M-V": 1.04, "r²SCAN+rVV10 on a finer k-mesh": 1.02}, "agreement": "The slab's 4 methods with dispersion span 0.29 eV, or 28% of r²SCAN+rVV10's value. RPBE, without dispersion, has the opposite sign to r²SCAN+rVV10."}], "rate_constants": {"about": "log₁₀ of rates in s⁻¹ over one saddle at one site, by harmonic transition-state theory. Each takes its method's energies, and r²SCAN+rVV10's quantum vibrations of the atoms that the zero-point terms cover, with those under 50 cm⁻¹ raised to that. The spread is that of the methods with dispersion. It isn't the whole error, since tunnelling, other paths, anharmonic motion and the other atoms' entropy are left out. None is given where a barrier is too low for the theory, or from a molecule that the method binds by under 3kT. They haven't been checked against measurements, and aren't rates of growth or etching.", "tables": [{"of": "From the gas over the saddle. It's for a free site and an ideal gas at 1 Torr, and holds while adsorbed molecules mostly desorb again. None is given where they would mostly fill the site.", "rates": [{"celsius": 150, "log10_per_second": {"r²SCAN+rVV10": 0.2, "HSE06-D3(BJ)": 0.2, "rev-vdW-DF2": -3.0, "RPBE": -17.5, "ωB97M-V": 2.2}, "spread_in_decades": 5.2}, {"celsius": 250, "log10_per_second": {"r²SCAN+rVV10": 0.2, "HSE06-D3(BJ)": 0.2, "rev-vdW-DF2": -2.4, "RPBE": -14.1, "ωB97M-V": 1.8}, "spread_in_decades": 4.2}, {"celsius": 350, "log10_per_second": {"r²SCAN+rVV10": 0.2, "HSE06-D3(BJ)": 0.2, "rev-vdW-DF2": -2.0, "RPBE": -11.8, "ωB97M-V": 1.5}, "spread_in_decades": 3.5}]}, {"of": "From the path's start over the saddle. The molecule can desorb instead, so this doesn't rank gases by how readily they react.", "rates": [{"celsius": 150, "log10_per_second": {"r²SCAN+rVV10": 2.6, "HSE06-D3(BJ)": 2.4, "rev-vdW-DF2": 2.6, "RPBE": null, "ωB97M-V": 3.7}, "spread_in_decades": 1.3}, {"celsius": 250, "log10_per_second": {"r²SCAN+rVV10": 4.5, "HSE06-D3(BJ)": 4.3, "rev-vdW-DF2": 4.5, "RPBE": null, "ωB97M-V": 5.4}, "spread_in_decades": 1.1}, {"celsius": 350, "log10_per_second": {"r²SCAN+rVV10": 5.7, "HSE06-D3(BJ)": 5.6, "rev-vdW-DF2": 5.7, "RPBE": null, "ωB97M-V": 6.5}, "spread_in_decades": 0.9}]}, {"of": "Backwards from the path's end over the saddle. The molecule can desorb instead, so this doesn't rank gases by how readily they react.", "rates": [{"celsius": 150, "log10_per_second": {"r²SCAN+rVV10": 2.9, "HSE06-D3(BJ)": 3.2, "rev-vdW-DF2": 3.5, "RPBE": null, "ωB97M-V": 3.5}, "spread_in_decades": 0.6}, {"celsius": 250, "log10_per_second": {"r²SCAN+rVV10": 4.7, "HSE06-D3(BJ)": 5.0, "rev-vdW-DF2": 5.2, "RPBE": null, "ωB97M-V": 5.2}, "spread_in_decades": 0.5}, {"celsius": 350, "log10_per_second": {"r²SCAN+rVV10": 5.9, "HSE06-D3(BJ)": 6.2, "rev-vdW-DF2": 6.4, "RPBE": null, "ωB97M-V": 6.3}, "spread_in_decades": 0.5}]}]}, "states": {"about": "All of these are r²SCAN+rVV10's, unless a key names another method. An atom's number is its place in the cell, and a bonded neighbour is any atom within about 1.3 times the sum of the covalent radii, which at a saddle can be a mere contact. Energies count from the surface before the step, with any arriving gas far away. An imaginary wavenumber is from DFT's curvature along a direction that the optimiser's model gave, so its size is a lower limit. A slab's gap and edges are those of the whole thin slab at its k-points, surface states and underside included, so they aren't the material's own. Where a molecule has no bound empty level, its LUMO is a state of its box. The dipole is the whole cell's, and is positive where its positive end is on top.", "in_order": [{"state": "the surface before the step", "is": "a minimum", "lengths_Å": {"F148–Hf30": 1.87}, "bonded_neighbours_Å": {"Hf30": "F148 1.87, F128 2.01, F134 2.02, F117 2.02, F139 2.04, F109 2.11", "F148": "Hf30 1.87"}, "bader_charges_e": {"Hf30": 2.91, "F148": -0.66}, "gap_eV": {"r²SCAN+rVV10": 6.05, "HSE06-D3(BJ)": 7.61}, "band_edges_from_the_vacuum_eV": {"r²SCAN+rVV10": {"highest_filled": -10.83, "lowest_empty": -4.78}, "HSE06-D3(BJ)": {"highest_filled": -11.99, "lowest_empty": -4.38}}, "dipole_e_Å": 0.0}, {"state": "the arriving gas", "is": "a molecule of WCl₆", "lengths_Å": {"W161–Cl164": 2.29}, "bonded_neighbours_Å": {"W161": "Cl166 2.29, Cl164 2.29, Cl163 2.29, Cl162 2.29, Cl167 2.29, Cl165 2.29", "Cl164": "W161 2.29"}, "bader_charges_e": {"W161": 2.55, "Cl164": -0.42}, "homo_lumo_gap_eV": {"r²SCAN+rVV10": 2.4, "HSE06-D3(BJ)": 3.2}}, {"state": "the path's start", "is": "a minimum", "energy_eV": -0.9, "lengths_Å": {"Cl164–Hf30": 2.75, "W161–F148": 4.02, "W161–Cl164": 2.51, "F148–Hf30": 1.88}, "bonded_neighbours_Å": {"Hf30": "F148 1.88, F134 2.05, F128 2.05, F117 2.06, F139 2.07, F109 2.08, Cl164 2.75", "F148": "Hf30 1.88", "W161": "Cl167 2.24, Cl162 2.26, Cl166 2.26, Cl163 2.27, Cl165 2.27, Cl164 2.51", "Cl164": "W161 2.51, Hf30 2.75"}, "bader_charges_e": {"Hf30": 2.9, "F148": -0.68, "W161": 2.52, "Cl164": -0.59, "sum over the atoms from the gas": 0.13}, "gap_eV": {"r²SCAN+rVV10": 2.27, "HSE06-D3(BJ)": 3.09}, "dipole_e_Å": 1.0}, {"state": "the saddle", "is": "a saddle", "energy_eV": -0.1, "lengths_Å": {"Cl164–Hf30": 2.53, "W161–F148": 2.59, "W161–Cl164": 2.83, "F148–Hf30": 1.95}, "angles_deg": {"W161–Cl164–Hf30": 97, "F148–Hf30–Cl164": 77, "Cl164–W161–F148": 62, "Hf30–F148–W161": 124}, "imaginary_wavenumber_per_cm": 52, "bonded_neighbours_Å": {"Hf30": "F148 1.95, F109 2.04, F134 2.05, F128 2.06, F117 2.06, F139 2.08, Cl164 2.53", "F148": "Hf30 1.95", "W161": "Cl166 2.23, Cl165 2.23, Cl163 2.28, Cl162 2.28, Cl167 2.29, Cl164 2.83", "Cl164": "Hf30 2.53, W161 2.83"}, "bader_charges_e": {"Hf30": 2.89, "F148": -0.72, "W161": 2.49, "Cl164": -0.57}, "gap_eV": {"r²SCAN+rVV10": 1.91, "HSE06-D3(BJ)": 2.78}, "dipole_e_Å": 0.88}, {"state": "the path's end", "is": "a minimum", "energy_eV": -0.89, "lengths_Å": {"Cl164–Hf30": 2.41, "W161–F148": 2.09, "W161–Cl164": 4.56, "F148–Hf30": 2.06}, "bonded_neighbours_Å": {"Hf30": "F109 2.01, F148 2.06, F117 2.06, F128 2.07, F139 2.10, F134 2.11, Cl164 2.41", "F148": "Hf30 2.06, W161 2.09", "W161": "F148 2.09, Cl167 2.22, Cl163 2.25, Cl165 2.26, Cl162 2.26, Cl166 2.27", "Cl164": "Hf30 2.41"}, "bader_charges_e": {"Hf30": 2.88, "F148": -0.74, "W161": 2.6, "Cl164": -0.62}, "gap_eV": {"r²SCAN+rVV10": 1.59, "HSE06-D3(BJ)": 2.44}, "dipole_e_Å": 1.25}, {"state": "the surface after the step", "is": "a minimum", "lengths_Å": {"Cl164–Hf30": 2.3}, "bonded_neighbours_Å": {"Hf30": "F128 2.00, F134 2.02, F117 2.02, F139 2.03, F109 2.11, Cl164 2.30", "Cl164": "Hf30 2.30"}, "bader_charges_e": {"Hf30": 2.82, "Cl164": -0.57}, "gap_eV": {"r²SCAN+rVV10": 4.67, "HSE06-D3(BJ)": 5.76}, "band_edges_from_the_vacuum_eV": {"r²SCAN+rVV10": {"highest_filled": -9.39, "lowest_empty": -4.72}, "HSE06-D3(BJ)": {"highest_filled": -10.08, "lowest_empty": -4.31}}, "dipole_e_Å": 0.05}, {"state": "the leaving gas", "is": "a molecule of WCl₅F", "lengths_Å": {"W161–F148": 1.86}, "bonded_neighbours_Å": {"F148": "W161 1.86", "W161": "F148 1.86, Cl167 2.28, Cl162 2.29, Cl163 2.29, Cl166 2.29, Cl165 2.29"}, "bader_charges_e": {"F148": -0.58, "W161": 2.72}, "homo_lumo_gap_eV": {"r²SCAN+rVV10": 2.33, "HSE06-D3(BJ)": 3.12}}]}, "structures": {"about": "Positions in Å of the reacting groups and the atoms that hold them, with the vacuum along +z. The minima and saddles are r²SCAN+rVV10's. The slab is periodic in its plane, so two bonded atoms may be printed a cell apart.", "the path's start": "Hf30 4.26 6.50 17.85; F109 5.40 5.97 16.19; F117 3.75 4.53 18.15; F128 5.79 7.84 18.12; F134 3.55 8.29 17.13; F139 2.81 6.07 16.43; F148 3.40 6.88 19.48; W161 6.37 5.26 21.63; Cl162 8.57 5.71 21.36; Cl163 4.17 4.73 21.52; Cl164 6.33 5.21 19.13; Cl165 5.87 7.46 21.44; Cl166 6.85 3.05 21.55; Cl167 6.43 5.36 23.87", "the saddle": "Hf30 4.29 6.51 17.81; F109 5.41 5.96 16.20; F117 3.74 4.54 18.10; F128 5.74 7.97 17.92; F134 3.42 8.28 17.24; F139 2.83 6.07 16.39; F148 3.50 6.83 19.57; W161 4.75 6.40 21.80; Cl162 6.81 5.55 22.33; Cl163 2.70 7.34 22.12; Cl164 6.03 5.58 19.40; Cl165 5.56 8.35 21.09; Cl166 3.82 4.42 21.40; Cl167 4.73 6.57 24.08", "the path's end": "Hf30 4.38 6.42 17.77; F109 5.32 6.06 16.03; F117 3.56 4.59 18.23; F128 5.73 7.97 18.04; F134 3.46 8.25 17.25; F139 2.83 6.05 16.40; F148 3.50 6.92 19.56; W161 3.09 7.16 21.59; Cl162 4.97 5.95 21.93; Cl163 1.27 8.29 20.89; Cl164 6.23 5.31 18.85; Cl165 4.36 9.00 21.32; Cl166 1.96 5.21 21.28; Cl167 2.64 7.42 23.75", "the deeper bound state": "Hf30 4.18 6.50 17.92; F109 5.42 5.96 16.30; F117 3.91 4.47 18.05; F128 5.85 7.70 18.22; F134 3.68 8.31 17.08; F139 2.85 6.06 16.38; F148 5.23 5.78 19.66; W161 6.00 5.52 21.53; Cl162 6.23 7.77 21.51; Cl163 5.52 3.33 21.28; Cl164 2.43 6.91 19.41; Cl165 3.87 5.81 22.27; Cl166 7.94 5.23 20.40; Cl167 6.93 5.29 23.54"}, "run_times": ["search for a molecule's low forms with the learned potential OrbMol-v2, 2 runs (7 atoms): 17 to 19 s each on 8 vCPUs (AMD EPYC, Intel Xeon).", "search for the step's paths with the learned potential PET-MAD and D3(BJ) (167 atoms): 10,367 s on 16 vCPUs (Intel Xeon).", "r²SCAN+rVV10 relaxation, with the learned potential PET-MAD choosing the steps, 12 runs (160 to 167 atoms): 63 to 384 s each on 16 vCPUs (AMD EPYC, Intel Xeon, Intel Xeon 6975P-C).", "r²SCAN+rVV10 single point, with a search for lower electronic states, 17 runs (160 to 167 atoms): 143 to 759 s each on 16 vCPUs (AMD EPYC, AMD EPYC 9755, Intel Xeon, Intel Xeon 6975P-C, Intel Xeon Platinum 8488C).", "r²SCAN+rVV10 relaxation of a molecule in the DFT code, with the learned potential PET-MAD choosing the steps, 3 runs (7 atoms): 17 to 34 s each on 8 vCPUs (AMD EPYC, AMD EPYC 9755).", "r²SCAN+rVV10 single point of a molecule in the DFT code, with a search for lower electronic states, 9 runs (7 atoms): 34 to 87 s each on 8 vCPUs (AMD EPYC, AMD EPYC 9755).", "r²SCAN+rVV10 search for saddles and their ends in the DFT code, with the learned potential PET-MAD choosing the steps (167 atoms): 2,654 s on 16 vCPUs (AMD EPYC).", "rev-vdW-DF2 single point of a molecule in the DFT code, with a search for lower electronic states, 4 runs (7 atoms): 25 to 42 s each on 8 vCPUs (AMD EPYC, AMD EPYC 9755).", "RPBE single point of a molecule in the DFT code, with a search for lower electronic states, 4 runs (7 atoms): 12 to 20 s each on 8 vCPUs (AMD EPYC, AMD EPYC 9755).", "HSE06-D3(BJ) single point of a molecule in the DFT code, with a search for lower electronic states, 3 runs (7 atoms): 9 to 14 s each on one H100.", "ωB97M-V single point of a molecule in the DFT code, with a search for lower electronic states, 3 runs (7 atoms): 15 to 17 s each on one H100.", "rev-vdW-DF2 single point, with a search for lower electronic states, 3 runs (160 to 167 atoms): 73 to 78 s each on 16 vCPUs (AMD EPYC).", "RPBE single point, with a search for lower electronic states, 3 runs (160 to 167 atoms): 57 to 87 s each on 16 vCPUs (AMD EPYC).", "HSE06-D3(BJ) single point, with a search for lower electronic states, 2 runs (160 atoms): 26 to 29 s each on one H200.", "ωB97M-V single point, with a search for lower electronic states, 2 runs (160 atoms): 72 to 73 s each on one H200.", "rev-vdW-DF2 single points on 4 structures in the DFT code, with a search for lower electronic states (167 atoms): 687 s on 16 vCPUs (AMD EPYC 9755).", "RPBE single points on 4 structures in the DFT code, with a search for lower electronic states (167 atoms): 524 s on 16 vCPUs (Intel Xeon 6975P-C).", "HSE06-D3(BJ) single points on 4 structures in the DFT code, with a search for lower electronic states (167 atoms): 110 s on one H100.", "ωB97M-V single points on 4 structures in the DFT code, with a search for lower electronic states (167 atoms): 360 s on one H100.", "a run of the DFT code that needed more memory, 2 runs (167 atoms): 1,264 to 2,914 s each on 16 vCPUs (AMD EPYC 9755, Intel Xeon 6975P-C).", "r²SCAN+rVV10 single points on 4 structures in the DFT code, with a search for lower electronic states (167 atoms): 1,572 s on 32 vCPUs (AMD EPYC).", "r²SCAN+rVV10 force constants by finite differences in the DFT code, 5 runs (160 to 167 atoms): 562 to 2,546 s each on 16 vCPUs (AMD EPYC, AMD EPYC 9755, Intel Xeon 6975P-C).", "r²SCAN+rVV10 force constants by finite differences in the DFT code, 2 runs (7 atoms): 152 to 163 s each on 8 vCPUs (AMD EPYC).", "search for bound states with the learned potential PET-MAD and D3(BJ) (167 atoms): 427 s on 16 vCPUs (AMD EPYC).", "HSE06-D3(BJ) single point, with a search for lower electronic states (167 atoms): 30 s on one H100.", "ωB97M-V single point, with a search for lower electronic states (167 atoms): 96 s on one H100.", "r²SCAN+rVV10 single point, with a search for lower electronic states (167 atoms): 435 s on 32 vCPUs (AMD EPYC).", "search for low forms with the learned potential PET-MAD and D3(BJ) (160 atoms): 2,476 s on 16 vCPUs (AMD EPYC).", "r²SCAN+rVV10 relaxation of a molecule in the DFT code, with the learned potential OrbMol-v2 choosing the steps, 2 runs (7 atoms): 18 to 25 s each on 16 vCPUs (AMD EPYC).", "HSE06-D3(BJ) single point of a molecule in the DFT code, with a search for lower electronic states (7 atoms): 8 s on one H200.", "ωB97M-V single point of a molecule in the DFT code, with a search for lower electronic states (7 atoms): 18 s on one H200."]}